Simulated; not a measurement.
{"formula": "GeBr2", "space_group": "P2_1/c", "property": "band gap under pressure", "method": {"name": "r²SCAN+rVV10, from cells of slightly less and more volume with the shape and atoms relaxed, at 0 K", "program": "dft", "known_error": "In our tests of r²SCAN on nine mostly stiff crystals without moments, the gap's dE/d ln V was on average 1.0 eV from the measured one and its dE/dP 7 meV per GPa, though a soft crystal's error per GPa can be many times that."}, "notes": ["Its molecules, chains or layers are only weakly bound to one another, so the modulus, and any slope per GPa, is rough.", "The remaining notes are on the crystal's structure and ground state.", "The gap of a halide in r²SCAN+rVV10 is typically 25 to 35% too narrow, by our tests."], "caution": "Some of these results are doubtful; see the notes after them.", "values": {"gap_slope_with_pressure_meV_per_GPa": -71.5, "gap_slope_with_log_volume_eV": 0.97, "least_direct_gap_slope_with_log_volume_eV": 0.76, "hydrostatic_bulk_modulus_GPa": 13.6}, "structure": {"cell": {"a": 11.691, "b": 9.024, "c": 6.934, "beta": 102.36}, "sites": [["Ge", "4e", 0.0103, 0.1286, 0.2738], ["Ge", "4e", 0.4519, 0.155, 0.7144], ["Br", "4e", 0.1141, 0.6674, 0.603], ["Br", "4e", 0.1398, 0.0605, 0.678], ["Br", "4e", 0.3375, 0.1204, 0.2629], ["Br", "4e", 0.4019, 0.7017, 0.4411]], "relaxed_in": "r²SCAN+rVV10", "starting_structure": "a measured one from the Crystallography Open Database"}, "ground_state": {"method": "r²SCAN+rVV10", "program": "dft", "energy_above_hull_meV_per_atom": 0, "band_gap_eV": 2.95, "magnetic_order": "none"}, "notes_on_the_results": {"notes": ["With 2% less and more volume (steps of 0.02 in ln V), and the shape and atoms relaxed, the pressure changes by +0.29 and −0.25 GPa, which is a bulk modulus of 13.6 GPa. Each 1% of volume changes a by 0.46%, b by 0.31% and c by 0.21%, and the angles too.", "The r²SCAN+rVV10 gap changes by −21 meV when squeezed and by +18 meV when stretched, so dE/d ln V is 0.97 eV and dE/dP is −71.5 meV per GPa.", "The least direct gap changes by −17 meV when squeezed and by +13 meV when stretched, so its dE/d ln V is 0.76 eV and its dE/dP is −55.8 meV per GPa.", "A slope of under 1 eV in the volume is within the method's error, so even its sign is unsure."]}, "run_times": {"this_property": ["r²SCAN+rVV10 relaxation in a fixed cell, 9 runs (24 atoms, 60 k-points): from 30 s (4 steps) to 42 s (5 steps) on 16 vCPUs (AMD EPYC), summing to 5.3 min.", "r²SCAN+rVV10 single point with band energies, 3 runs (24 atoms, 16 k-points, bands at 49 k-points): 20 to 27 s each on 16 vCPUs (AMD EPYC), summing to 68 s.", "Together these used 1.7 vCPU-hours."]}}